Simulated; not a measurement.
{"material": "amorphous SiO₂/largely crystalline HfO₂ with an oxide layer of 75% Sr and 25% Pr", "family": "dipole layers between amorphous silica and largely crystalline hafnia", "design": {"dopant": "Sr", "codopant": "Pr", "share": 25}, "added_cations_1e14_per_cm2": {"Pr": 1.81, "Sr": 5.44}, "method": "Learned potentials made this structure. NEP89 quenched the two films, and PET-MAD relaxed them, and then, with every mass set to 25 u, melted the middle of the stack at 5000 K, held it at 3200 K for 4.5 ps, cooled it to 1400 K in 9 ps and then to 100 K, and relaxed it. r²SCAN in our DFT code at 500 eV (PAW, Γ point, dipole correction) then relaxed it for up to 12 steps, towards 0.12 eV/Å. Atoms tagged 0 stayed where the potentials put them, and those tagged 2 moved as one body. The undoped stacks' and crystalline oxides' values were calculated beforehand in our DFT code, with the same PAW files. A threshold shift is the vacuum step of a blank, which is the same stack with a layer of HfO₂, less this stack's. The learned potential is poor for open 4f shells, so it melted La in place of Pr, and only the DFT relaxation tells the two apart. There Pr is trivalent, with its 4f electrons held in the core, so their levels are left out of the gap.", "check_against_measurements": "This method missed its check: for six elements, differences between mean shifts were 0.32 V off, where 0.25 was allowed and predicting no change gives 0.44. That supports a large change's direction, and not its size. The other quantities are unchecked. No measured shift was compared for Pr. Measured with Sr alone, in other stacks: the most negative of five caps of unknown dose (Kirsch et al., Applied Physics Letters, 2008), whose shifts were 0.25 to 0.6 V in size (Sivasubramani et al., VLSI Symposium 2007).", "limits": "There is no silicon channel, gate metal or fixed charge, and the layer was put at the interface by hand. The potentials have no explicit long-range electrostatics. PET-MAD's energies favour large dipoles more than r²SCAN's do, so it probably exaggerates differences between layers. The slab's free faces can set its gap. The melt's height is fixed by an assumed volume for each oxide, which the added thickness mostly repeats.", "note": "This is one small glass. Its step scatters from glass to glass by 0.6 to 1.2 V, depending on the layer, so only the mean of many is a prediction. A state's shares are as our DFT code divides it among the atoms, and another division would give other shares.", "caution": "Some of these results are doubtful; see the notes after them.", "zero_of_the_shifts": "The blank only adds HfO₂ to HfO₂, which should shift nothing, yet its vacuum step lies 0.26 ± 0.05 V from that of the stack with no layer, for an unknown cause. So the zero of these shifts is unsure by about that much, and those from the blank were mostly more negative than the measured ones.", "threshold_shift_of_all_cells_V": {"mean": -0.888, "standard_error": 0.077, "cells": 127, "mean_from_the_stack_with_no_layer": -0.621}, "r2SCAN": {"vacuum_step_hafnia_less_silica_eV": -1.204, "slab_gap_eV": 4.323, "highest_filled_state_shares": {"Si": 0.05, "O": 0.94, "Hf": 0.0, "Sr": 0.01, "Pr": 0.0}, "lowest_empty_state_shares": {"Si": 0.03, "O": 0.53, "Hf": 0.27, "Sr": 0.1, "Pr": 0.07}, "threshold_shift_V": -1.198, "largest_force_left_eV_per_angstrom": 0.516, "dopants": {"Pr": {"effective_coordination_number": 5.86, "oxygen_bond_angstrom": 2.415, "share_of_its_oxygens_on_Si": 0.46, "share_of_its_oxygens_on_Hf": 0.77}, "Sr": {"effective_coordination_number": 4.84, "oxygen_bond_angstrom": 2.553, "share_of_its_oxygens_on_Si": 0.75, "share_of_its_oxygens_on_Hf": 0.38}}, "Si_O_Si_bridges": 40, "oxygens_on_one_Si": 16, "O_O_bonds": 0}, "structure_from_the_learned_potentials": {"cell_angstrom": [10.5, 10.5, 29.0], "elements": "Si O O O O O Si Si Si O O Si O O O O Si O Si O O Si Si O O O Si O O Si O O Si Si O Si O Si O O Si Si Si O O O O O Si O O O O O O O O O Si O O O Si O Si O Si O O O Si O Hf Hf Hf O O O O O O O O O O O O Hf Hf Hf O O Hf Hf Hf O Hf Hf O Hf Hf O O O O O Hf O O O Hf Hf O Hf O O O Hf O Hf O O O O O O O O Hf O O O O O O Hf Hf Hf O Hf O O O O Sr O Sr Sr O Sr Pr O O O O O Pr O Sr Sr O", "tags": "11100010111010010101100000010100011110001100100101010010101101101001010122221122211221111112112221212121112211112111221221111222221221212221112211111111111111111", "positions_angstrom": [[9.43, 5.851, 11.013], [9.034, 4.89, 9.716], [3.092, 7.836, 12.266], [1.648, 9.165, 5.552], [3.771, 7.743, 5.174], [7.476, 1.032, 5.815], [5.402, 0.541, 15.711], [8.667, 5.42, 8.228], [4.017, 5.82, 15.521], [6.598, 1.545, 16.3], [7.453, 1.724, 9.545], [5.131, 8.196, 5.961], [1.685, 0.133, 15.186], [7.151, 5.95, 8.108], [3.136, 3.356, 7.118], [6.82, 7.971, 12.129], [9.757, 3.975, 6.206], [8.744, 5.105, 12.24], [4.71, 3.02, 7.09], [0.993, 3.278, 11.704], [1.945, 4.259, 9.369], [0.182, 9.459, 6.168], [2.316, 7.725, 5.871], [6.136, 0.165, 7.838], [9.752, 8.157, 5.831], [8.655, 4.036, 7.395], [6.038, 0.501, 6.278], [3.208, 10.106, 11.086], [9.465, 2.635, 5.401], [1.578, 4.564, 10.958], [4.958, 1.707, 6.152], [1.26, 6.576, 5.451], [10.224, 6.617, 6.016], [2.632, 8.669, 10.913], [6.169, 3.448, 11.152], [5.943, 2.416, 9.996], [10.282, 1.88, 14.598], [5.891, 5.716, 7.12], [1.317, 1.88, 8.419], [0.708, 3.971, 6.923], [6.66, 0.254, 9.351], [2.763, 6.408, 12.968], [0.189, 0.71, 8.578], [9.818, 6.382, 7.587], [9.044, 9.511, 11.799], [0.458, 9.828, 7.744], [9.933, 0.17, 5.452], [5.476, 0.828, 10.376], [9.016, 1.282, 6.169], [2.869, 6.576, 16.358], [6.062, 6.858, 5.946], [10.387, 0.527, 10.168], [9.345, 1.273, 7.789], [4.539, 5.926, 8.011], [3.38, 7.707, 9.79], [2.402, 7.455, 7.481], [8.84, 7.282, 10.532], [9.585, 5.311, 5.278], [0.066, 9.951, 11.43], [2.844, 5.144, 11.889], [4.741, 8.423, 7.532], [0.983, 8.729, 10.894], [0.233, 0.33, 14.439], [5.104, 2.772, 8.634], [7.945, 8.488, 11.14], [5.697, 9.625, 5.455], [1.774, 3.389, 7.988], [0.55, 5.841, 10.983], [5.662, 4.224, 6.52], [5.94, 9.978, 14.66], [3.788, 7.325, 8.288], [7.295, 9.39, 9.9], [4.431, 4.561, 23.386], [7.931, 9.814, 23.404], [6.181, 1.897, 22.289], [7.931, 0.782, 22.012], [2.65, 7.429, 20.183], [9.664, 6.785, 16.32], [6.183, 8.519, 23.773], [4.432, 3.308, 21.801], [7.935, 8.563, 21.819], [0.991, 4.987, 18.1], [4.122, 6.272, 13.924], [6.179, 5.708, 23.818], [6.178, 0.462, 23.825], [6.183, 2.104, 20.127], [4.299, 4.786, 18.074], [2.7, 6.128, 18.492], [4.445, 8.717, 19.758], [6.049, 6.026, 18.361], [6.231, 7.392, 20.18], [4.431, 0.781, 22.004], [9.866, 6.303, 18.25], [0.919, 3.506, 19.608], [4.43, 9.815, 23.401], [0.931, 0.782, 22.005], [0.931, 4.562, 23.391], [7.774, 3.541, 19.654], [4.433, 8.561, 21.817], [9.699, 0.809, 18.68], [7.93, 4.561, 23.389], [0.645, 2.22, 18.04], [2.681, 0.465, 23.822], [6.639, 3.764, 14.748], [6.109, 9.888, 19.704], [9.406, 4.657, 19.406], [2.683, 7.151, 22.298], [9.678, 3.269, 23.764], [9.745, 2.191, 20.222], [6.111, 4.716, 19.953], [4.325, 3.468, 19.694], [1.005, 8.878, 19.663], [9.684, 8.521, 23.774], [7.916, 8.664, 19.672], [2.653, 4.705, 19.97], [0.65, 10.066, 17.983], [7.932, 6.036, 22.006], [9.68, 1.9, 22.293], [5.523, 5.953, 16.147], [9.682, 7.152, 22.299], [2.683, 5.71, 23.819], [8.1, 2.058, 18.272], [4.253, 1.635, 15.328], [9.687, 9.917, 20.106], [4.705, 2.262, 18.045], [2.682, 3.27, 23.757], [0.926, 3.309, 21.807], [9.682, 0.464, 23.826], [2.681, 1.898, 22.287], [7.93, 3.309, 21.804], [2.636, 2.206, 20.024], [9.681, 5.71, 23.819], [0.933, 6.034, 22.005], [9.717, 7.425, 20.019], [0.931, 8.56, 21.817], [5.444, 3.506, 16.259], [0.931, 9.816, 23.4], [6.182, 7.152, 22.297], [6.18, 3.267, 23.758], [6.338, 0.921, 18.376], [7.019, 4.288, 17.624], [4.461, 7.373, 18.315], [4.432, 6.034, 22.0], [2.681, 8.522, 23.771], [6.369, 5.238, 12.826], [0.572, 0.212, 12.768], [7.798, 8.595, 15.907], [5.098, 9.669, 12.43], [3.698, 4.21, 15.397], [9.088, 2.762, 11.326], [2.594, 0.886, 17.497], [4.992, 10.287, 17.144], [7.806, 7.186, 18.177], [1.076, 7.514, 18.148], [8.058, 10.016, 18.047], [1.465, 6.477, 13.87], [0.988, 7.94, 15.617], [2.85, 9.871, 19.374], [2.25, 2.604, 13.835], [8.646, 3.118, 15.902], [9.774, 9.617, 14.92]]}, "structure_after_r2SCAN": {"cell_angstrom": [10.5, 10.5, 29.0], "elements": "Si O O O O O Si Si Si O O Si O O O O Si O Si O O Si Si O O O Si O O Si O O Si Si O Si O Si O O Si Si Si O O O O O Si O O O O O O O O O Si O O O Si O Si O Si O O O Si O Hf Hf Hf O O O O O O O O O O O O Hf Hf Hf O O Hf Hf Hf O Hf Hf O Hf Hf O O O O O Hf O O O Hf Hf O Hf O O O Hf O Hf O O O O O O O O Hf O O O O O O Hf Hf Hf O Hf O O O O Sr O Sr Sr O Sr Pr O O O O O Pr O Sr Sr O", "tags": "11100010111010010101100000010100011110001100100101010010101101101001010122221122211221111112112221212121112211112111221221111222221221212221112211111111111111111", "positions_angstrom": [[9.381, 5.85, 10.998], [8.983, 4.892, 9.718], [2.815, 8.006, 12.166], [1.648, 9.165, 5.552], [3.771, 7.743, 5.174], [7.476, 1.032, 5.815], [5.218, 0.616, 15.354], [8.667, 5.42, 8.228], [3.971, 6.0, 15.217], [6.423, 1.602, 15.929], [7.44, 1.712, 9.567], [5.131, 8.196, 5.961], [1.363, 0.831, 15.04], [7.151, 5.95, 8.108], [3.136, 3.356, 7.118], [6.792, 8.004, 12.2], [9.757, 3.975, 6.206], [8.747, 5.137, 12.268], [4.71, 3.02, 7.09], [0.952, 3.368, 11.624], [1.938, 4.313, 9.306], [0.182, 9.459, 6.168], [2.316, 7.725, 5.871], [6.136, 0.165, 7.838], [9.752, 8.157, 5.831], [8.655, 4.036, 7.395], [6.038, 0.501, 6.278], [3.038, 10.152, 10.735], [9.465, 2.635, 5.401], [1.53, 4.64, 10.856], [4.958, 1.707, 6.152], [1.26, 6.576, 5.451], [10.224, 6.617, 6.016], [2.466, 8.707, 10.713], [6.126, 3.478, 11.127], [5.942, 2.43, 9.988], [9.626, 1.846, 13.951], [5.891, 5.716, 7.12], [1.317, 1.88, 8.419], [0.708, 3.971, 6.923], [6.631, 0.27, 9.356], [2.671, 6.495, 12.756], [0.189, 0.71, 8.578], [9.818, 6.382, 7.587], [9.002, 9.52, 11.767], [0.458, 9.828, 7.744], [9.933, 0.17, 5.452], [5.434, 0.851, 10.362], [9.016, 1.282, 6.169], [2.752, 6.7, 16.006], [6.062, 6.858, 5.946], [10.316, 0.565, 10.142], [9.345, 1.273, 7.789], [4.539, 5.926, 8.011], [3.367, 7.66, 9.792], [2.402, 7.455, 7.481], [8.728, 7.269, 10.537], [9.585, 5.311, 5.278], [0.009, 9.935, 11.32], [2.838, 5.258, 11.682], [4.741, 8.423, 7.532], [0.825, 8.706, 10.651], [0.009, 0.485, 14.177], [5.104, 2.772, 8.634], [7.886, 8.496, 11.159], [5.697, 9.625, 5.455], [1.774, 3.389, 7.988], [0.498, 5.909, 10.884], [5.662, 4.224, 6.52], [5.759, 10.027, 14.335], [3.788, 7.325, 8.288], [7.184, 9.378, 9.936], [4.24, 4.616, 22.966], [7.74, 9.869, 22.984], [5.99, 1.952, 21.869], [7.74, 0.837, 21.592], [2.437, 7.494, 19.763], [9.44, 6.618, 15.909], [5.992, 8.574, 23.353], [4.241, 3.363, 21.381], [7.744, 8.618, 21.398], [0.814, 5.048, 17.693], [4.073, 6.498, 13.643], [5.988, 5.764, 23.398], [5.987, 0.518, 23.405], [6.014, 2.164, 19.719], [4.149, 4.887, 17.661], [2.517, 6.201, 18.097], [4.257, 8.809, 19.359], [5.886, 6.139, 17.999], [6.059, 7.459, 19.766], [4.24, 0.836, 21.584], [9.656, 6.329, 17.887], [0.721, 3.563, 19.186], [4.24, 9.87, 22.981], [0.74, 0.837, 21.584], [0.74, 4.618, 22.971], [7.578, 3.597, 19.25], [4.242, 8.616, 21.397], [9.513, 0.864, 18.252], [7.739, 4.616, 22.969], [0.411, 2.328, 17.605], [2.49, 0.52, 23.402], [6.554, 3.881, 14.467], [5.931, 9.954, 19.31], [9.235, 4.703, 19.033], [2.492, 7.206, 21.878], [9.487, 3.324, 23.344], [9.566, 2.234, 19.803], [5.922, 4.785, 19.574], [4.15, 3.566, 19.284], [0.812, 8.939, 19.25], [9.493, 8.577, 23.354], [7.738, 8.743, 19.264], [2.478, 4.77, 19.557], [0.494, 10.141, 17.616], [7.741, 6.092, 21.586], [9.489, 1.955, 21.873], [5.462, 6.215, 15.831], [9.492, 7.207, 21.879], [2.492, 5.765, 23.399], [7.919, 2.135, 17.86], [4.118, 1.738, 14.937], [9.487, 9.975, 19.692], [4.545, 2.359, 17.66], [2.491, 3.325, 23.336], [0.736, 3.364, 21.387], [9.491, 0.52, 23.406], [2.49, 1.953, 21.867], [7.74, 3.364, 21.384], [2.439, 2.267, 19.553], [9.49, 5.765, 23.399], [0.742, 6.089, 21.585], [9.529, 7.478, 19.627], [0.74, 8.615, 21.397], [5.33, 3.556, 15.922], [0.74, 9.871, 22.98], [5.991, 7.207, 21.877], [5.989, 3.322, 23.338], [6.17, 0.98, 17.986], [6.864, 4.377, 17.274], [4.276, 7.45, 17.953], [4.242, 6.089, 21.58], [2.49, 8.577, 23.351], [6.302, 5.364, 12.611], [0.644, 0.105, 12.645], [7.565, 8.6, 15.434], [4.922, 9.633, 12.161], [3.678, 4.389, 15.027], [9.07, 2.71, 11.568], [2.413, 1.009, 17.212], [4.765, 10.382, 16.78], [7.652, 7.275, 17.771], [0.841, 7.562, 17.717], [7.863, 10.083, 17.636], [1.365, 6.361, 13.638], [0.716, 7.819, 15.274], [2.66, 9.939, 19.009], [2.248, 2.748, 13.635], [8.583, 3.385, 15.574], [9.745, 9.654, 14.725]]}, "notes_on_the_results": {"known_limit": "Where our DFT code holds a lanthanide's 4f shell in the core, it uses pslibrary's PAW files with an added f projector. That projector was set by agreement with VASP, so a repeat in VASP isn't wholly independent. "}, "run_times": ["melt and quench of 2 cells with the learned potential PET-MAD, 64 runs (161 atoms): 2,069 to 5,123 s each on 4 vCPUs (AMD EPYC, Intel Xeon).", "r²SCAN relaxation in our DFT code, 127 runs (161 atoms): 134 to 1,292 s each on 16 vCPUs (AMD EPYC, Intel Xeon).", "HSE06 single point in our DFT code, 4 runs (161 atoms): 418 to 782 s each on 16 vCPUs (AMD EPYC, Intel Xeon)."]}